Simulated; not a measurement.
{"formula": "K2PdBrCl3", "space_group": "Amm2", "property": "orbital make-up of the electronic states", "method": {"name": "r²SCAN+rVV10, with Löwdin's projections of the states", "program": "our DFT code", "known_error": "In our tests on 61 crystals, our DFT code and VASP agreed within 0.05 eV on a centre and 1 point on a share nine times in ten, but another choice of orbitals often changes a share by 10 to 60% of itself, and typically moves a centre by 0.1 eV, or by 0.3 for an early metal's d and 0.7 for a metal's p."}, "notes": ["Our DFT code projects the states on free atoms' orbitals, made orthogonal by Löwdin's method, and our own script averages over energy, so counts and shares are approximate.", "A shell's centre is the mean energy of the middle 80% of its filled states, over all its element's atoms, and its marks are the means around their 10% and 90% points. Its count includes its share of the bonds, so a formally empty shell has one too.", "Energies are from the valence-band top, and states are counted down to −12 eV, or −17 for K 3p, Br 4p and Cl 3p. A shell may have gaps between its marks, so its centre is a mean and needn't be a level. Weight in a distant band can pull a mark far out, and the centre too.", "The shares of the highest filled and the lowest empty state are means over any states that are degenerate with them. Those within 0.3 eV can differ, since a flatter band nearby can outweigh that state.", "The rest of the states lies in shells that aren't named, such as most elements' outer s, or in no orbital, as between the atoms. Most metals' empty p shells aren't projected on, so their neighbours' counts and shares take in part of that weight.", "These states are calculated without spin–orbit coupling, which would split Br 4p.", "The remaining notes are on the crystal's structure and ground state.", "In our tests on compounds of Rh, Ir, Pd, Pt or Au with oxygen or a halogen, the gap in r²SCAN+rVV10 was typically 30 to 50% narrower than HSE06's, which may itself be too wide."], "values": {"filled_shells": {"K 3p": {"electrons_per_atom": 6.0, "centre_eV": -12.16, "lower_mark_eV": -12.2, "upper_mark_eV": -12.1}, "Pd 4d": {"electrons_per_atom": 8.8, "centre_eV": -1.57, "lower_mark_eV": -4.2, "upper_mark_eV": -0.2}, "Br 4p": {"electrons_per_atom": 5.5, "centre_eV": -1.77, "lower_mark_eV": -3.6, "upper_mark_eV": -0.4}, "Cl 3p": {"electrons_per_atom": 5.6, "centre_eV": -2.44, "lower_mark_eV": -4.1, "upper_mark_eV": -0.8}}, "shares_within_0.3_eV_of_the_valence_band_top_percent": {"Pd 4d": 61, "Cl 3p": 19, "Br 4p": 17, "the rest": 3}, "shares_within_0.3_eV_of_the_conduction_band_bottom_percent": {"Pd 4d": 46, "Cl 3p": 33, "Br 4p": 14, "the rest": 7}, "shares_of_the_highest_filled_state_percent": {"Pd 4d": 44, "Br 4p": 41, "Cl 3p": 14}, "shares_of_the_lowest_empty_state_percent": {"Pd 4d": 47, "Cl 3p": 32, "Br 4p": 13, "the rest": 8}}, "structure": {"cell": {"a": 4.062, "b": 10.299, "c": 9.721}, "sites": [["K", "4d", 0, 0.2394, 0], ["Pd", "2b", 0.5, 0, 0.2517], ["Br", "2b", 0.5, 0, 0.5024], ["Cl", "2b", 0.5, 0, 0.0113], ["Cl", "4e", 0.5, 0.2249, 0.2514]], "relaxed_in": "r²SCAN+rVV10", "starting_structure": "a calculated one from the Materials Project"}, "ground_state": {"method": "r²SCAN+rVV10", "program": "our DFT code", "energy_above_hull_meV_per_atom": 1, "magnetic_order": "none"}, "notes_on_the_results": {"notes": ["The highest energy at which K 3p holds most of the states is −12.02 eV, and the next band begins 7.40 eV above that."]}, "run_times": {"this_property": ["Our DFT code, r²SCAN+rVV10 single point with density of states (7 atoms, 96 k-points, 896-point k-mesh for the density of states): 11 s on 16 vCPUs (AMD EPYC)."]}}